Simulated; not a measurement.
{"formula": "BaSe", "space_group": "Fm-3m", "property": "the elastic constants, and the bulk, shear and Young's moduli", "method": {"name": "small strains, starting from the crystal as relaxed in revPBE", "program": "our DFT code", "run_in": "revPBE", "as_run": ["Our DFT code strained the relaxed crystal, in revPBE."], "in_general": "The cell is strained slightly along each independent direction, its atoms are relaxed, and the elastic constants are read from the stresses, in the ground state's own method and magnetic order. The moduli are Hill's means for a dense polycrystal at 0 K. They say how a perfect crystal gives at first, and nothing of when it yields or breaks. Our DFT code, VASP or ABINIT gives the forces and stresses, and our own scripts fit the constants to them. Outside our DFT code they also relax the atoms, and they correct VASP's stress for its cutoff."}, "notes": ["Our DFT code strained the relaxed crystal, in revPBE."], "values": {"bulk_modulus_in_GPa": 33, "shear_modulus_in_GPa": 20, "Young's_modulus_in_GPa": 50}, "structure": {"cell": {"a": 6.724}, "sites": [["Ba", "4a", 0, 0, 0], ["Se", "4b", 0.5, 0.5, 0.5]], "relaxed_in": "revPBE", "starting_structure": "a measured one from the Crystallography Open Database"}, "notes_on_the_results": {"notes": ["Elastic constants in GPa (atoms relaxed under strains of about 1%): C₁₁ = 70.8, C₁₂ = 13.8, C₄₄ = 15.7.", "A polycrystal, by Hill's mean: bulk modulus 32.8 GPa, shear modulus 20.0 GPa, Young's modulus 49.9 GPa, Poisson's ratio 0.25."]}, "run_times": {"this_calculation": ["Our DFT code, revPBE relaxation in a fixed cell for the elastic constants, 2 runs (2 atoms, 6×6×6 k-mesh, 1 step): 2 s each on 4 vCPUs (Intel Xeon)."]}}